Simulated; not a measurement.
{"formula": "BaHfS3", "space_group": "C2/m", "property": "refractive index and optical absorption", "method": {"name": "r²SCAN+rVV10 by independent particles, moved to HSE06's gap, without excitons, local fields, phonons or spin–orbit coupling", "program": "dft", "known_error": "In our tests on 54 crystals with direct gaps over 1.2 eV, it missed the refractive index measured below the gap by 3% on average, while Abbe numbers were about a quarter too high, and absorption near the edge was often only half the measured."}, "notes": ["The onsets share the error of HSE06's gap. In our tests on 150 semiconductors to which it gave 1 to 4 eV, HSE06 missed the measured gap by 0.3 eV on average, and was up to about 1 eV too narrow in ionic ones."], "caution": "Some of these results are doubtful; see the notes after them.", "structure": {"cell": {"a": 11.922, "b": 6.859, "c": 6.261, "beta": 100.09}, "sites": [["Ba", "4i", 0.3351, 0, 0.2646], ["Hf", "2a", 0, 0, 0], ["Hf", "2c", 0, 0, 0.5], ["S", "4i", 0.1699, 0, 0.8082], ["S", "8j", 0.0859, 0.2513, 0.2802]], "relaxed_in": "r²SCAN+rVV10", "starting_structure": "a calculated one from the Alexandria database"}, "values": {"refractive_index_at_long_wavelengths": 2.67, "electronic_permittivity": 7.15, "refractive_index_at_589_nm": 2.97, "refractive_index_at_589_nm_by_polarisation": {"along b": 2.47, "at 24° from a": 2.49, "at 14° from c": 3.93}, "birefringence_at_long_wavelengths": 0.318, "birefringence_at_589_nm": 1.464, "abbe_number": null, "onset_of_direct_absorption_at_1_per_μm_eV": 1.17, "onset_above_band_gap_eV": 0.05, "onset_of_direct_absorption_at_10_per_μm_eV": 1.99, "direct_absorption_at_589_nm_per_μm": 13, "efficiency_of_an_ideal_solar_cell_0.5_μm_thick_by_direct_absorption_percent": 31.0}, "ground_state": {"method": "r²SCAN+rVV10", "program": "dft", "energy_above_hull_meV_per_atom": 51, "magnetic_order": "none"}, "notes_on_the_results": {"notes": ["Every transition is moved up by 0.49 eV, which makes the least direct gap 1.14 eV, as in HSE06. That is also its band gap, to within 0.02 eV.", "The transition across r²SCAN+rVV10's least direct gap, at Γ, is allowed: its Kane energy 2|p|²/m is 1.32 eV, as a mean over polarisations. That is summed over the 2 transitions within about 0.03 eV of the lowest.", "Some polarisation reaches 1 per μm at 1.14 eV, and at 1.71 eV all of them do, a spread of 0.57 eV. The first polarisation lies along b and the last at 32° from a, 90° apart.", "Up to 8 eV, the mean ε₂, smoothed by 0.1 eV, has peaks of 4.7 at 2.2 eV, 6.0 at 3.9 eV and 8.3 at 6.0 eV.", "Light of 589 nm lies above the direct gap, so the index there is the real part of a complex one, which we haven't tested and which can change fast with the wavelength. The mean index doesn't rise from 656 nm to 486, where it is 2.94 and 2.34, so it has no Abbe number.", "The mean indices, the absorption, its onsets and the efficiency are from n and k averaged over the three principal polarisations, whose permittivities are the eigenvalues of the complex tensor. The electronic permittivity is the mean of those eigenvalues in the static limit, and so needn't be the mean index squared. At 589 nm the three polarisations have indices of 2.47, 2.54 and 3.91, and coefficients 4πk/λ of 6.2, 6.2 and 27 per μm. The principal polarisations aren't all linear here, so their indices differ from those of linear ones, which give the birefringence. The onsets that are given for single polarisations are for linear ones, which needn't be these. Where the polarisations differ much, a real film or powder can be far from their mean, depending on its grains' size and orientation.", "Sunlight (AM1.5G) offers 43.7 mA/cm² above the band gap of 1.12 eV, of which a film 500 nm thick on a mirror, with no reflection at its front, absorbs 40.7. With only the radiative loss of a perfect absorber with that gap, a film's efficiency would be 31.0%.", "Spin–orbit coupling, which is left out, narrows the least direct gap by 0.07 eV, and may move the onsets by as much.", "The remaining notes are on the crystal's structure and ground state.", "The crystal lies 51 meV per atom above another structure of this formula, one from the Materials Project in space group Pnma.", "At its size, the gap in r²SCAN+rVV10 is typically 20 to 40% too narrow, by our tests, and can be under half the real one."]}, "run_times": {"this_property": ["HSE06 single point with band energies (10 atoms, 64 k-points, bands at 1 k-point): 15 s on 16 vCPUs (Intel Xeon).", "r²SCAN+rVV10 single point with independent-particle optics (10 atoms, 135 k-points, 121 bands, k·p interpolation between the k-points): 1.9 min on 4 vCPUs (Intel Xeon).", "r²SCAN+rVV10 single point with independent-particle optics (10 atoms, 135 k-points, 1 k-point for the optics, 36 empty bands): 60 s on 4 vCPUs (Intel Xeon).", "Together these used 16 vCPU-minutes."]}}